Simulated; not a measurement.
{"formula": "Cu2MoSe4", "space_group": "P-42m", "property": "point defect", "of": {"defect": "Mo on Se's site"}, "method": {"name": "r²SCAN+rVV10 supercell at one k-point, searched from several starting structures in PBEsol, corrected for its size, and set against HSE06's band edges", "program": "VASP 6.6.1, with our DFT code for the band edges and the permittivity, our DFT code for the search for higher spins, and pydefect 0.10.1 for the correction"}, "notes": ["Charges from +2 to −2 were calculated, in a supercell of 56 atoms whose images lie 11.0 Å apart. There, at one mean-value k-point, away from Γ, VASP relaxed 21 defect structures with PBEsol, and then, with r²SCAN+rVV10, the best at each charge that the defect held. A relaxation stops, often at its first step in the second functional, once it is predicted to gain under 4 meV more in the first or 8 meV in the second, and that gain is counted. One that runs out of steps may have up to 50 meV left. The size correction (after Kumagai and Oba) uses a static permittivity of 6.4 to 8.6 by axis.", "The remaining notes are on the crystal's structure and ground state.", "r²SCAN+rVV10 puts Cu's and Ag's filled d levels too high, so such a compound's gap is typically 0.6 to 1.1 eV too narrow, and can close."], "caution": "Some of these results are doubtful; see the notes after them.", "structure": {"cell": {"a": 5.497, "c": 5.48}, "sites": [["Cu", "2e", 0.5, 0, 0], ["Mo", "1a", 0, 0, 0], ["Se", "4n", 0.2441, 0.2441, 0.2566]], "relaxed_in": "r²SCAN+rVV10", "starting_structure": "a calculated one from the Alexandria database"}, "values": {"host_band_gap_eV": 1.35, "stable_charges": null, "transition_levels": [{"charges": "+1/0", "above_valence_band_eV": null, "below_conduction_band_eV": null}, {"charges": "0/-1", "above_valence_band_eV": 1.18, "below_conduction_band_eV": 0.18}], "formation_energy_with_fermi_level_at_valence_band_top_eV": {"+1": null, "0": 5.32, "-1": 6.5, "-2": 8.33}, "formation_energy_with_fermi_level_in_mid_gap_eV": 5.32, "growth_for_these_energies": {"favours_the_defect": "most", "chemical_potentials_from_elements_at_0_K_eV": {"Mo": -1.82, "Se": -0.22}, "in_equilibrium_with": ["the phases into which the crystal would decompose, in its place", "solid CuSe from our own calculations", "solid MoSe₂ from the Materials Project", "solid Cu₃Se₂ from the Materials Project"]}, "opposite_growth": {"chemical_potentials_from_elements_at_0_K_eV": {"Mo": -2.13, "Se": -0.06}, "in_equilibrium_with": ["the phases into which the crystal would decompose, in its place", "solid CuSe from our own calculations", "solid MoSe₂ from the Materials Project", "solid CuSe₂ from the Materials Project"], "adds_to_formation_energy_eV": 0.48}, "unpaired_electrons": {"+1": null, "0": 2, "-1": 1}}, "ground_state": {"method": "r²SCAN+rVV10", "program": "our DFT code", "energy_above_hull_meV_per_atom": 45, "magnetic_order": "none"}, "notes_on_the_results": {"notes": ["Aligned by the mean electrostatic potential, HSE06's valence-band top lies 0.35 eV below r²SCAN+rVV10's, and its conduction-band bottom 0.17 eV above r²SCAN+rVV10's, whose gap is 0.83 eV with the supercell's settings. Unless it is said below, a deep level stays put while those edges move, so its depth changes by that edge's shift.", "At a charge of 0, with two unpaired electrons and 64% of the atoms' spin on one Mo, it has 3 Se at 2.52 Å, 1 Mo at 2.53 Å and 2 Cu at 2.92 Å, where Se had 1 Mo at 2.36 Å and 2 Cu at 2.40 Å, and lies 1.8 Å off the site. At a charge of −1, with one unpaired electron and 73% of the atoms' spin on one Mo, it has 1 Mo at 2.48 Å, 3 Se at 2.52 Å and 2 Cu at 2.83 Å, where Se had 1 Mo at 2.36 Å and 2 Cu at 2.40 Å, and lies 1.8 Å off the site. At a charge of +1, with one unpaired electron and 75% of the atoms' spin on one Mo, it has 3 Se at 2.51 Å, 1 Mo at 2.58 Å and 1 Cu at 2.81 Å, where Se had 1 Mo at 2.36 Å and 2 Cu at 2.40 Å (of which 1 Cu is now 3.08 Å away), and lies 1.8 Å off the site.", "These energies put the crystal 45 meV per atom above its competing phases of other formulas, so it is taken as level with them, which narrows the chemical potentials' range or fixes them.", "Where a closed shell's last filled and first empty orbitals lay close in energy and were at least partly localised, our DFT code relaxed it in r²SCAN+rVV10 both without spin and as a triplet. For the charge of −2, where they lay 0.26 eV apart, the triplet puts an electron into the conduction band, and so isn't counted as a state of the defect; its total energy is no higher or lower than the closed shell's. With the true, wider gap the defect might hold such a triplet, so the spin at −2 is unsure in r²SCAN+rVV10. No state with opposed spins and no net moment was sought.", "The following capture's numbers are only for information, and aren't settled, since the energy of one of its two charges isn't. At a charge of +1 the defect can capture an electron from the conduction-band bottom, which frees 0.82 eV. The atoms then move, by 5.5 amu^½ Å in mass-weighted distance, and give 0.14 eV to phonons, so the emission peaks at 0.69 eV. By the forces that set off that motion, the phonons' mean energy is 20 meV. That makes the band 0.12 eV wide at half its height in the cold, and 0.20 eV at 300 K. The classical barrier to capture and the Huang–Rhys factor are too sensitive to the small forces that were left on the initial structure to be given. Any error in HSE06's gap passes into these energies. Stiff modes rule the phonons' mean energy, and far softer ones the atoms' motion, so a Huang–Rhys factor made from that energy couldn't be trusted. This isn't the light of a transition within Mo's own d or f shells, which wasn't calculated. In our tests in GaN, this method's emission peaks were 0.15 to 0.9 eV too low.", "Where Mo has a partly filled d or f shell, its levels are less sure, since r²SCAN misplaces such a shell. The spin isn't settled, since with three unpaired electrons the charge of +1 lies only about 0.04 eV higher than with one.", "This method gives each carrier all of its band edge's move from r²SCAN to HSE06, or none of it, though a carrier may really take a part. Carriers that several atoms near the defect share are given none, which may leave the calculated state too low at a charge of +2 and +1. So the energy at a charge of +2 or +1 turns on that, and isn't settled. That leaves the list of stable charges and the level (+1/0) unsettled.", "These numbers aren't settled, and are only for information. The charges that came out stable are +1, 0 and −1. With the Fermi level at the valence-band top, the formation energy came out at 4.84 eV at a charge of +2 and 4.79 eV at +1. Counted from the valence-band top, the runs put the level (+1/0) at 0.53 eV.", "Each charge's spin was chosen at a k-point that splits degenerate levels, and in PBEsol unless another came close there or a triplet was run as above, so a higher one may be the true one. An electron that might trap itself beside it wasn't sought. Only the nearest neighbours are listed, so longer bonds may be left out.", "The remaining notes are on the crystal's structure and ground state.", "Another structure of this formula, one built by analogy with a form of Cu₂WSe₄, in space group I-42m, lies 8 meV per atom below the crystal."], "on_the_method": {"known_error": "This sort of defect wasn't checked systematically, but donors' levels deeper than 0.1 eV were 0.4 eV from measured ones on average, and anion vacancies' 0.6 eV; formation energies were 0.5 eV off for Schottky and Frenkel pairs, nearly all in halides, and a like calculation of neutral oxygen vacancies was 0.8 eV off."}}, "run_times": {"this_property": ["Our DFT code, r²SCAN single point, 2 runs (7 atoms): 7 s (54 k-points) and 14 s (250 k-points) on 4 vCPUs (AMD EPYC).", "Our DFT code, r²SCAN single point with band energies, 4 runs (7 atoms): from 11 s (108 k-points, bands at 4 k-points) to 22 s (128 k-points, bands at 99 k-points) on 4 vCPUs, summing to 61 s.", "Our DFT code, HSE06 single point with band energies (7 atoms, 5×5×5 k-mesh, bands at 6 k-points): 60 s on 16 vCPUs (AMD EPYC).", "Our DFT code, r²SCAN DFPT Γ-point phonons, permittivity and Born charges with their ground state (7 atoms, 128 k-points, further k-points of its own for the field's response): 34 s on 16 vCPUs (AMD EPYC).", "pydefect, finite-size charge corrections, 25 runs: 2 to 5 s each on 4 vCPUs, summing to 57 s.", "Our DFT code, r²SCAN+rVV10 relaxation of a supercell's atoms, to compare its spins, 2 runs (56 atoms, 1 k-point): 1.9 min (2 steps) and 5.6 min (spin-polarised, 3 steps) on 4 vCPUs (Intel Xeon).", "Its runs, timed or not, include those on the perfect crystal, and any on an element, but not those behind its hull of competing phases."]}}